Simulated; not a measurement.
{"formula": "NiRhCuSb", "space_group": "F-43m", "property": "optical response and colour of a metal", "method": {"name": "r²SCAN", "program": "dft", "known_error": "In our tests on 21 metals, its reflectance near 633 nm missed the measured one by 4 percentage points in the median, but by 19 to 28 in copper, TiN and AuAl₂, and in an earlier test by 38 in VN."}, "notes": ["The spectrum is that of independent particles, without local fields or spin–orbit coupling. The free electrons' damping isn't calculated, but taken as 0.1 eV. The transitions between bands are smeared by 0.1 eV, and their lifetimes, which would smooth peaks and dips, are left out.", "A reflectance is a flat surface's at normal incidence, and the colour is that of its mirror reflection in daylight. They and ε are means over polarisations. The film is free-standing and has that mean ε, and the sunlight is AM1.5G. The sphere is far smaller than the wavelength, and a value for a range is a mean over photon energy. The dip is the lowest clear local minimum from 390 to 750 nm, and its place is only rough.", "r²SCAN puts the filled d bands of Cu too high, so any transitions from them begin too low, in a true metal by some tenths of an eV.", "The lowest plasmon is taken as the first energy at which ε₁ rises through zero with an ε₂ under 2, or under 5 if that zero is sharp. The strongest peak of energy loss can lie far higher. Over 8 eV ε₁ often grazes zero, so the plasmon can be many eV wide, and another zero could have counted. Its energy hasn't been tested against measurement."], "values": {"unscreened_plasma_energy_of_free_electrons_eV": 6.21, "lowest_plasmon_eV": 19.38, "interband_onset_eV": null, "reflectance_percent": {"450 nm": 40, "550 nm": 38, "633 nm": 43, "650 nm": 47}, "permittivity_at_633_nm": {"ε1": -1.5, "ε2": 8.2}, "dip_in_reflectance": {"wavelength_nm": 580, "reflectance_percent": 35}, "interband_ε2": {"0.5 eV": 19, "0.75 eV": 7.0, "1 eV": 8.7, "1.25 eV": 14, "1.5 eV": 14, "2 eV": 7.5, "3 eV": 11, "5 eV": 7.0}, "plasmonic_quality_−ε1/ε2_at_633_nm": 0.18, "colour_CIELAB": {"L*": 68, "a*": 1, "b*": -2, "C*": 3}, "sunlight_absorbed_by_an_opaque_piece_percent": 42, "daylight_through_a_10_nm_film_percent": 41, "absorption_of_a_small_sphere_in_water_um2_per_um3": {"400 to 700 nm": 20, "700 to 1350 nm": 8.3}, "mean_interband_ε2_from_800_to_2500_nm": 11}, "structure": {"cell": {"a": 6.066}, "sites": [["Ni", "4a", 0, 0, 0], ["Rh", "4b", 0.5, 0.5, 0.5], ["Cu", "4c", 0.25, 0.25, 0.25], ["Sb", "4d", 0.75, 0.75, 0.75]], "relaxed_in": "r²SCAN", "starting_structure": "a calculated one from the Alexandria database"}, "ground_state": {"method": "r²SCAN", "program": "dft", "energy_above_hull_meV_per_atom": 126, "magnetic_order": "none"}, "notes_on_the_results": {"notes": ["The mean ε₁ first rises through zero at 2.02 eV, but with an ε₂ of 8.0 that is too damped to count as a plasmon. The lowest zero that is sharp, or has little loss, is the plasmon at 19.38 eV.", "Up to 8 eV, the mean ε₂ of the transitions between bands has local peaks of 15 at 1.4 eV, 12 at 2.5 eV, 10 at 4.2 eV and 12 at 6.0 eV. It is already over 1 at 0.3 eV, the lowest energy that is looked at, so no onset is given. A clear window, in which it stays under 1 just above the plasmon, is looked for only where the plasmon lies under 5 eV.", "Between 0.5 and 5 eV, a small sphere of it in water absorbs with its most prominent peak at 4.49 eV, where its cross-section for each volume is 50 μm² per μm³ and ε is 0.61 + 7.3i. The sphere's plasmon needs ε₁ near −3.5 and a small ε₂."]}, "run_times": {"this_property": ["r²SCAN single point with independent-particle optics (4 atoms, 1,024 k-points, 65 bands, k·p interpolation between the k-points): 30 s on 4 vCPUs (Intel Xeon)."]}}